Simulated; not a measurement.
{"formula": "AuGaBr5", "space_group": "C2/c", "property": "Bader charges", "method": {"name": "r²SCAN+rVV10, with Bader's analysis of the density", "program": "our DFT code", "known_error": "In our tests on over 100 crystals, our DFT code's and VASP's mean charges of an element differed by 0.01 e in the median, and by about 0.3 e at most, in perchlorates, where our DFT code's match a calculation with all the electrons."}, "notes": ["Sites are numbered by element in the order of the structure's list, and are given only where an element's atoms differ by 0.05 e or more.", "A Bader charge is not an oxidation state: in a salt it's usually smaller, and in an alloy it also counts how the atoms share the space.", "Our own script averages the atoms' charges, and gives any maximum of the density on a bond between two like atoms of a non-metal or metalloid to those atoms.", "Electrons between the atoms, as in an electride, count as an atom's unless the density has a maximum there.", "The values leave out spin–orbit coupling."], "caution": "The crystal's structure or ground state is in some doubt; see the notes after the results.", "structure": {"cell": {"a": 9.412, "b": 10.575, "c": 10.431, "beta": 122.96}, "sites": [["Au", "4a", 0, 0, 0], ["Ga", "4e", 0, 0.4395, 0.25], ["Br", "4e", 0, 0.9636, 0.25], ["Br", "8f", -0.0338, 0.3276, 0.0489], ["Br", "8f", 0.2181, 0.398, 0.8502]], "relaxed_in": "r²SCAN+rVV10", "starting_structure": "a calculated one from the Alexandria database"}, "values": {"mean_charges_e": {"Au": 0.46, "Ga": 1.39, "Br": -0.37}, "charges_of_unlike_sites_e": {"Br1": -0.31, "Br2": -0.48, "Br3": -0.29}, "mean_basin_volumes_Å3": {"Au": 24.2, "Ga": 13.1, "Br": 36.1}}, "ground_state": {"method": "r²SCAN+rVV10", "program": "our DFT code", "energy_above_hull_meV_per_atom": 47, "magnetic_order": "none"}, "notes_on_the_results": {"notes": ["The remaining notes are on the crystal's structure and ground state.", "The crystal's relaxation moved far from the starting structure.", "The ground state's bands, in r²SCAN+rVV10, touch or overlap only slightly, and that functional can close a real gap."]}, "run_times": {"this_property": ["Our DFT code, r²SCAN+rVV10 single point with Bader charges (14 atoms, 245 k-points): 26 s on 16 vCPUs (Intel Xeon)."]}}